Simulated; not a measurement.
{"formula": "SrPd6Ga4", "space_group": "P-6m2", "property": "electric field gradients and quadrupole couplings", "method": {"name": "r²SCAN", "program": "our DFT code", "known_error": "In our tests on 74 crystals, 83 quadrupole couplings of various elements lay typically 10% from the measured ones, and within 25% four times in five, though small ones can be far off."}, "notes": ["The gradients are for atoms at rest. Vzz is the tensor's principal value of largest size. A coupling is the size of eQVzz/h, for the isotope's tabulated quadrupole moment Q (Stone, IAEA, INDC(NDS)-0833, 2021). A site's number counts its element's sites in the structure's order."], "caution": "Some of these results are doubtful; see the notes after them.", "structure": {"cell": {"a": 7.307, "c": 3.971}, "sites": [["Sr", "1a", 0, 0, 0], ["Pd", "3j", 0.5328, 0.4672, 0], ["Pd", "3k", 0.2016, 0.7984, 0.5], ["Ga", "1c", "1/3", "2/3", 0], ["Ga", "3k", 0.7973, 0.2027, 0.5]], "relaxed_in": "r²SCAN", "starting_structure": "a calculated one from the Alexandria database"}, "values": {"sites": {"Sr": {"Vzz_1e21_V_per_m2": -2.62, "asymmetry": 0.0, "isotope": "87Sr", "quadrupole_coupling_size_MHz": 19.4, "highest_NQR_line_MHz": 3.23}, "Pd1": {"Vzz_1e21_V_per_m2": -2.26, "asymmetry": 0.86, "isotope": "105Pd", "quadrupole_coupling_size_MHz": 36.0, "highest_NQR_line_MHz": 9.75}, "Pd2": {"Vzz_1e21_V_per_m2": -4.15, "asymmetry": 0.28, "isotope": "105Pd", "quadrupole_coupling_size_MHz": 66.3, "highest_NQR_line_MHz": 19.6}, "Ga1": {"Vzz_1e21_V_per_m2": 0.99, "asymmetry": 0.0, "Vzz_axis": "along c", "isotope": "69Ga", "quadrupole_coupling_size_MHz": 4.08, "highest_NQR_line_MHz": 2.04}, "Ga2": {"Vzz_1e21_V_per_m2": 4.68, "asymmetry": 0.62, "Vzz_axis": "at right angles to c", "isotope": "69Ga", "quadrupole_coupling_size_MHz": 19.3, "highest_NQR_line_MHz": 10.3}}}, "ground_state": {"method": "r²SCAN", "program": "our DFT code", "energy_above_hull_meV_per_atom": 0, "magnetic_order": "none"}, "notes_on_the_results": {"notes": ["At Ga1, a coarser mesh of k-points changes the gradient by 7%.", "By Löwdin's projections, Ga1's p orbital along the axis of Vzz holds 0.70 electrons, and the two across it 0.75 each on average; Ga2's p orbital along the axis of Vzz holds 0.67 electrons, and the two across it 0.75 each on average. These counts move charge from anions to cations, so they compare only between sites with like neighbours, and to about 0.03 electron. In our tests an imbalance of under 0.2 electron followed the gradient poorly.", "The gradient at Pd1 and Pd2 is what is left of large parts that cancel. In our repeats of gradients over 0.3 × 10²¹ V/m² that passed our other checks, our DFT code's and VASP's sizes differed by over a quarter at 3 of 36 sites of Pd and 12 of 55 of Pt.", "At Sr, Pd1 and Pd2, a coarser mesh of k-points may change the gradient by up to a quarter, or by 0.04 × 10²¹ V/m² where it is small.", "Where the asymmetry is near 1, Vzz's sign and axis say little."]}, "run_times": {"this_property": ["Our DFT code, r²SCAN single point with electric field gradients (11 atoms, 1,296 k-points): 22 s on 16 vCPUs (AMD EPYC).", "Our DFT code, r²SCAN single point with electric field gradients (11 atoms, 637 k-points): 35 s on 4 vCPUs (AMD EPYC).", "Our DFT code, r²SCAN single point (11 atoms, 637 k-points): 79 s on 4 vCPUs (AMD EPYC).", "Together these used 13 vCPU-minutes."]}}